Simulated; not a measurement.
{"formula": "YCd4O(BO3)3", "space_group": "Cm", "property": "relaxed structure and ground state", "method": {"name": "optB86b-vdW", "program": "VASP 6.6.1", "in_general": "The crystal is relaxed with density functional theory in VASP, a plane-wave PAW code, using optB86b-vdW, a nonlocal van der Waals functional, with spin. DFT starts from a learned potential's guess (PET-MAD or PET-OMat) where that lies near the starting structure, and from the starting structure too where the guess goes far. A few collinear magnetic orders are tried wherever a moment survives, and the relaxation keeps the starting symmetry unless such an order lowers it. All this is at 0 K, for perfectly ordered crystals, without zero-point energy, spin–orbit coupling or a Hubbard U. VASP gives the energies, forces and stresses, and our own optimiser moves the atoms and the cell, with the stress corrected for the finite cutoff."}, "structure": {"cell": {"a": 7.94, "b": 15.762, "c": 3.494, "beta": 99.73}, "sites": [["Y", "2a", 0.0012, 0, -0.008], ["Cd", "4b", 0.1407, 0.3883, 0.3357], ["Cd", "4b", 0.2611, 0.1842, 0.6276], ["B", "2a", 0.3688, 0, 0.7056], ["B", "4b", 0.4518, 0.3039, 0.0858], ["O", "2a", 0.1946, 0, 0.5764], ["O", "2a", 0.8243, 0, 0.4216], ["O", "4b", 0.0878, 0.1409, 0.063], ["O", "4b", 0.2894, 0.3232, 0.8923], ["O", "4b", 0.4551, 0.0767, 0.7697], ["O", "4b", 0.4785, 0.2331, 0.3189]], "relaxed_in": "optB86b-vdW", "starting_structure": "a measured one from the Crystallography Open Database", "before_relaxation": {"space_group": "Cm", "cell": {"a": 7.963, "b": 15.793, "c": 3.471, "beta": 100.09}, "sites": [["Y", "2a", 0, 0, 0], ["Cd", "4b", 0.1462, 0.388, 0.3361], ["Cd", "4b", 0.2625, 0.1785, 0.6401], ["B", "2a", 0.374, 0, 0.7052], ["B", "4b", 0.449, 0.302, 0.0752], ["O", "2a", 0.2026, 0, 0.5902], ["O", "2a", 0.8226, 0, 0.4242], ["O", "4b", 0.0844, 0.1422, 0.0782], ["O", "4b", 0.2881, 0.3209, 0.8862], ["O", "4b", 0.4615, 0.0763, 0.7642], ["O", "4b", 0.4723, 0.2302, 0.3012]]}}, "values": {"volume_Å3_per_atom": 11.97, "density_g_per_cm3": 5.63, "formation_energy_eV_per_atom": -2.157, "band_gap_eV": 2.09, "least_direct_gap_eV": 2.21, "magnetic_order": "none"}, "measured": ["Measured at an unlisted temperature: a = 7.963 Å, b = 15.793 Å, c = 3.471 Å and β = 100.09° (Zou et al., Journal of Materials Chemistry, 2012; COD 7208620). The relaxed volume is 0.3% larger. In the measured cell, the relaxed fractional coordinates put every atom within 0.10 Å of its measured place."], "notes_on_the_results": {"notes": ["Relaxed YCd₄O(BO₃)₃: space group Cm, 18 atoms in the primitive cell, 11.97 Å³ per atom, 5.63 g/cm³", "Neighbours: Y has 6 O at 2.22 to 2.34 Å [YO₆ octahedron, angles 77 to 103°]. Cd1 has 6 O at 2.27 to 2.35 Å [CdO₆ octahedron, angles 79 to 103°]. Cd2 has 7 O (5 at 2.29 to 2.37 and 2 at 2.66 to 2.83 Å) [1 more O at 2.95 Å]. B1 and B2 have 3 O at 1.38 to 1.40 Å. O1 has 1 B at 1.38 Å and 2 Y at 2.28 and 2.34 Å. O2 has 2 Y at 2.22 and 2.24 Å and 2 Cd at 2.27 Å. O3 has 1 B at 1.40 Å, 2 Cd at 2.31 and 2.32 Å and 1 Y at 2.33 Å. O4 and O5 have 1 B at 1.38 to 1.39 Å and 3 Cd at 2.29 to 2.37 Å. O6 has 1 B at 1.38 Å and 4 Cd (2 at 2.30 to 2.32 and 2 at 2.66 to 2.83 Å). The shortest Cd–B distance is 2.76 Å, Cd–Cd 3.46 Å, Y–Y 3.49 Å and Y–Cd 3.73 Å.", "Formation energy: −2.157 eV per atom, from hcp Y (space group P6_3/mmc), hcp Cd (space group P6_3/mmc), α-rhombohedral B (space group R-3m) and O₂ molecules.", "Magnetism: no moments survive from a start with parallel spins.", "Band gap (optB86b-vdW): 2.09 eV, indirect, from the zone-boundary point k = (0, 1, 0) to Γ. The least direct gap is 2.21 eV, at Γ. Here k is in the reciprocal axes of the conventional cell."]}, "run_times": {"this_calculation": ["VASP, optB86b-vdW single point, 2 runs (18 atoms): 83 s (105 k-points) and 1.8 min (24 k-points, spin-polarised, light settings) on 32 vCPUs.", "The learned potential PET-OMat, finite-difference Hessian to precondition DFT's relaxation (18 atoms): 10 s on 4 vCPUs (Intel Xeon).", "VASP, optB86b-vdW relaxation (18 atoms, 24 k-points, 10 steps): 13 min on 32 vCPUs (Intel Xeon).", "VASP, optB86b-vdW single point with band energies (18 atoms, 48 k-points, bands at 107 k-points): 2.4 min on 32 vCPUs (Intel Xeon).", "Together these used 9.9 vCPU-hours."]}}